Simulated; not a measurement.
{"formula": "PbAl2Cl8", "space_group": "C2/c", "property": "spin–orbit splittings at the band edges", "method": {"name": "r²SCAN with spin–orbit coupling", "program": "dft", "known_error": "In our tests on 11 semiconductors with no atom heavier than tellurium, r²SCAN's split-off energies were typically 5% under the measured ones (in Carrier and Wei, arXiv:cond-mat/0403409), while its gaps are usually too narrow, and its spin splittings have had only one test against measurement (Sakano et al., arXiv:1205.3005)."}, "notes": ["The bands, and so the gap, were made self-consistent with spin–orbit coupling, with no atom moved.", "The crystal has an inversion, which with time reversal keeps every level twofold, so no band's spins are split.", "Coordinates of k are in the reciprocal axes of the conventional cell.", "The remaining notes are on the crystal's structure and ground state.", "Without spin–orbit coupling, the gap in r²SCAN+rVV10 of a halide of Tl or Pb is typically about 10% too narrow.", "With spin–orbit coupling a gap in r²SCAN+rVV10 is usually too narrow, so it needn't be nearer the real one than the gap without."], "caution": "The crystal's structure or ground state is in some doubt; see the notes after the results.", "structure": {"cell": {"a": 16.411, "b": 8.975, "c": 11.045, "beta": 132.28}, "sites": [["Pb", "4e", 0, 0.0351, 0.25], ["Al", "8f", 0.0983, 0.2678, 0.0532], ["Cl", "8f", 0.0676, 0.1732, 0.6205], ["Cl", "8f", 0.1499, 0.2552, 0.2913], ["Cl", "8f", 0.111, 0.4821, -0.0073], ["Cl", "8f", 0.1933, 0.1063, 0.0454]], "relaxed_in": "r²SCAN+rVV10", "starting_structure": "a calculated one from the Alexandria database"}, "values": {"r²SCAN_gap_without_the_coupling_eV": 4.64, "r²SCAN_gap_with_the_coupling_eV": 3.77, "valence_top_at": "near k = (1, 0, −0.25)", "conduction_bottom_at": "zone-boundary point k = (1, 0, 0)", "valence_spin_splitting_meV": 0, "valence_spin_splitting_coefficient_α_eV_Å": 0, "conduction_spin_splitting_meV": 0, "conduction_spin_splitting_coefficient_α_eV_Å": 0}, "ground_state": {"method": "r²SCAN+rVV10", "program": "dft", "energy_above_hull_meV_per_atom": 20, "magnetic_order": "none"}, "notes_on_the_results": {"notes": ["Without the coupling, neither edge is a threefold level that lies clear of the other bands, so no split-off energy is given.", "The remaining notes are on the crystal's structure and ground state.", "The crystal's relaxation moved far from the starting structure.", "Started from a learned potential's guess instead, DFT relaxes the crystal into another form, with space group C2/c and 28.29 Å³ per atom, which is 16 meV per atom lower.", "The crystal lies 20 meV per atom above another structure of this formula, one built by analogy with a form of SrAl₂Cl₈, in space group P2/c."]}, "run_times": {"this_property": ["r²SCAN single point (22 atoms, 18 k-points): 18 s on 4 vCPUs (Intel Xeon).", "r²SCAN single point (22 atoms, 72 k-points): 18 s on 16 vCPUs (Intel Xeon).", "r²SCAN single point with band energies, 2 runs (22 atoms, 18 k-points): 5 s (bands at 12 k-points) and 8 s (bands at 47 k-points) on 16 vCPUs (AMD EPYC).", "r²SCAN+SOC single point with band energies (22 atoms, 18 k-points, with a search for the band edges over many further k-points): 21 s on 16 vCPUs (Intel Xeon).", "Together these used 15 vCPU-minutes."]}}